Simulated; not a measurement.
{"formula": "YScPt4In2", "space_group": "P-6m2", "property": "Bader charges", "method": {"name": "r²SCAN, with Bader's analysis of the density", "program": "our DFT code", "known_error": "In our tests on over 100 crystals, our DFT code's and VASP's mean charges of an element differed by 0.01 e in the median, and by about 0.3 e at most, in perchlorates, where our DFT code's match a calculation with all the electrons."}, "notes": ["A Bader charge is not an oxidation state: in a salt it's usually smaller, and in an alloy it also counts how the atoms share the space.", "Our own script averages the atoms' charges, and gives any maximum of the density on a bond between two like atoms of a non-metal or metalloid to those atoms.", "Electrons between the atoms, as in an electride, count as an atom's unless the density has a maximum there.", "The values leave out spin–orbit coupling."], "values": {"mean_charges_e": {"Y": 1.83, "Sc": 1.72, "Pt": -1.22, "In": 0.67}, "mean_basin_volumes_Å3": {"Y": 14.4, "Sc": 11.1, "Pt": 23.7, "In": 17.6}}, "structure": {"cell": {"a": 4.512, "c": 8.817}, "sites": [["Y", "1a", 0, 0, 0], ["Sc", "1d", "1/3", "2/3", 0.5], ["Pt", "2g", 0, 0, 0.3465], ["Pt", "2h", "1/3", "2/3", 0.1646], ["In", "2i", "2/3", "1/3", 0.2585]], "relaxed_in": "r²SCAN", "starting_structure": "a calculated one from the Open Quantum Materials Database"}, "ground_state": {"method": "r²SCAN", "program": "our DFT code", "energy_above_hull_meV_per_atom": 22, "magnetic_order": "none"}, "run_times": {"this_property": ["Our DFT code, r²SCAN single point with Bader charges (8 atoms, 726 k-points): 29 s on 4 vCPUs (AMD EPYC)."]}}